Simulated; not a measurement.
{"formula": "NbCo2Zn", "space_group": "Fm-3m", "property": "optical response and colour of a metal", "method": {"name": "r²SCAN", "program": "dft", "known_error": "In our tests on 21 metals, its reflectance near 633 nm missed the measured one by 4 percentage points in the median, but by 19 to 28 in copper, TiN and AuAl₂, and in an earlier test by 38 in VN."}, "notes": ["The spectrum is that of independent particles, without local fields or spin–orbit coupling. The free electrons' damping isn't calculated, but taken as 0.1 eV. The transitions between bands are smeared by 0.1 eV, and their lifetimes, which would smooth peaks and dips, are left out.", "A reflectance is a flat surface's at normal incidence, and the colour is that of its mirror reflection in daylight. They and ε are means over polarisations. The film is free-standing and has that mean ε, and the sunlight is AM1.5G. The sphere is far smaller than the wavelength, and a value for a range is a mean over photon energy.", "These are the figures of the magnetic order that is given, and can change much with that order. The plasma energy and colour can be far off if the moments are false. Its magnetic order, with its orbitals, has less symmetry than the structure, and so adds to any difference between polarisations. Domains, or warmth, would average that part out.", "The lowest plasmon is taken as the first energy at which ε₁ rises through zero with an ε₂ under 2, or under 5 if that zero is sharp. The strongest peak of energy loss can lie far higher. Over 8 eV ε₁ often grazes zero, so the plasmon can be many eV wide, and another zero could have counted. Its energy hasn't been tested against measurement.", "The remaining notes are on the crystal's structure and ground state.", "r²SCAN can give a metal moments that are too large, or that the real one lacks, and can choose the wrong order."], "caution": "The crystal's structure or ground state is in some doubt; see the notes after the results.", "values": {"unscreened_plasma_energy_of_free_electrons_eV": 3.66, "polarisation_of_plasmon_and_onset": "in the direction in which the crystal conducts best", "lowest_plasmon_eV": 16.1, "interband_onset_eV": null, "reflectance_percent": {"450 nm": 58, "550 nm": 55, "633 nm": 56, "650 nm": 55}, "permittivity_at_633_nm": {"ε1": 15, "ε2": 30}, "interband_ε2": {"0.5 eV": 16, "0.75 eV": 15, "1 eV": 19, "1.25 eV": 22, "1.5 eV": 24, "2 eV": 30, "3 eV": 24, "5 eV": 7.9}, "colour_CIELAB": {"L*": 79, "a*": 0, "b*": -2, "C*": 2}, "sunlight_absorbed_by_an_opaque_piece_percent": 45, "daylight_through_a_10_nm_film_percent": 14, "width_of_hyperbolic_range_eV": null, "absorption_of_a_small_sphere_in_water_um2_per_um3": {"400 to 700 nm": 8.2, "700 to 1350 nm": 3.3}, "mean_interband_ε2_from_800_to_2500_nm": 19}, "structure": {"cell": {"a": 5.924}, "sites": [["Nb", "4a", 0, 0, 0], ["Co", "8c", 0.25, 0.25, 0.25], ["Zn", "4b", 0.5, 0.5, 0.5]], "relaxed_in": "r²SCAN", "starting_structure": "a calculated one from the Open Quantum Materials Database"}, "ground_state": {"method": "r²SCAN", "program": "dft", "energy_above_hull_meV_per_atom": 0, "magnetic_order": "antiferromagnetic"}, "notes_on_the_results": {"notes": ["The free electrons' plasma energy is 3.66 eV (4.4 along a, 4.4 along b and 1.2 along c). The plasmon is given for light polarised in the direction in which the crystal conducts best. That polarisation's ε₁ first rises through zero at 0.78 eV, but with an ε₂ of 19 that is too damped to count as a plasmon. The lowest zero that is sharp, or has little loss, is the plasmon at 16.10 eV.", "Up to 8 eV, the mean ε₂ of the transitions between bands has a local peak of 31 at 2.5 eV. For light polarised in the direction in which the crystal conducts best, the ε₂ of the transitions between bands is already over 1 at 0.3 eV, the lowest energy that is looked at, so no onset is given. A clear window, in which it stays under 1 just above the plasmon, is looked for only where the plasmon lies under 5 eV.", "At 633 nm, depending on the polarisation, the reflectance runs from 54 to 59%, a contrast of 5 points.", "The absorption of a small sphere of it in water has no strong, clear peak between 0.5 and 5 eV, but rises to 66 μm² per μm³ by 5 eV. The sphere's plasmon needs ε₁ near −3.5 and a small ε₂.", "From 0.3 eV, the lowest energy that is looked at, to 0.56 eV the crystal is hyperbolic: ε₁ is negative for one polarisation and positive for another, and in both larger in size than ε₂. The loss matters least at 0.34 eV, where ε is −115 + 63i along a and 30 + 17i along c. Its upper end is set by the negative ε₁, and just beyond it ε is −26 + 27i along a.", "The order of its spins splits polarisations that the structure makes alike, so its contrast between polarisations and any hyperbolic range may owe something to that order, and aren't given as values.", "The remaining notes are on the crystal's structure and ground state.", "In its magnetic order, a distortion strains the crystal by up to 2.6%, which is averaged out in the structure that is given."]}, "run_times": {"this_property": ["r²SCAN single point with independent-particle optics (8 atoms, 864 k-points, 124 bands, k·p interpolation between the k-points, spin-polarised): 3.8 min on 4 vCPUs (AMD EPYC)."]}}